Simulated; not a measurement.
{"formula": "CuMn(SeO4)2", "space_group": "C2/m", "property": "relaxed structure and formation energy", "method": {"name": "r²SCAN+U (U = 3 eV on Cu and 1.7 eV on Mn)", "program": "dft", "known_error": "On oxides, oxysalts and halides of mono- and divalent Cu in our tests, each left out of the fit of its elements' energies, it missed measured formation enthalpies by 0.02 eV per atom on average. Its competing phases and elements may have used any of our builds. Put on one zero, their energies agreed within 0.13 meV per atom in nine of ten, but about one magnetic run in fifty ended in another state."}, "notes": ["A learned potential took the relaxation's first steps, and DFT finished it. No distortion of lower symmetry was looked for, except any that an order of spins or orbitals brings, so the crystal may be unstable against one.", "The hull is built from a list of measured and predicted phases of these elements, in the same method. Most of those were relaxed by a learned potential and then loosely by DFT, which in a few left the potential's cell as it was.", "The energies of the metals with a U, and of O₂, F₂ and Cl₂, each have a shift that is fitted to measured formation enthalpies.", "A label such as O1 counts that element's sites, in the structure's order.", "Through its 6 O, Cu shares edges with 2 Mn, and corners with 6 Se. Through its 6 O, Mn shares edges with 2 Cu, and corners with 6 Se. Through its 4 O, Se shares corners with 3 Cu and 3 Mn.", "The formation energy is relative to Cu's fitted energy, Mn's fitted energy, trigonal Se and O₂'s fitted energy.", "Our list of phases has no other structure of this formula, so none was compared.", "Its gap is called direct or indirect in the zone of the magnetic cell, which is twice as large as the crystal's primitive cell and folds its bands.", "In our tests on ten oxides and oxychlorides of divalent Cu, the gap in r²SCAN with a U missed measured ones by 0.4 eV on average, and was from 1.0 too narrow to 0.4 too wide.", "r²SCAN+U can choose the wrong magnetic order, or give one to a crystal that really has none.", "Where Cu is beyond divalent, the gap and the moments can be false: r²SCAN with a U gave both to LaCuO₃, whose films are paramagnetic metals (Wang et al., arXiv:2504.07369, 2025).", "With a U, an order of the d orbitals can distort a crystal far more than it really does."], "caution": "Some of these results are doubtful; see the notes after them.", "values": {"formation_energy_eV_per_atom": -0.981, "energy_above_hull_meV_per_atom": 102, "band_gap_eV": 1.33, "gap_is_direct": false, "least_direct_gap_eV": 1.36, "density_g_per_cm3": 4.53, "volume_Å3_per_atom": 12.34, "magnetic_order": "antiferromagnetic", "kind_of_order_is_decided_in_this_method": true, "net_moment_μB_per_formula_unit": 0.0, "dimensions_of_bonding": 3, "is_polar": false, "nearest_neighbours_Å": {"Se–O": 1.61, "Cu–O": 1.99, "Mn–O": 2.11}, "neighbours": {"Cu": "6 O (4 at 1.99 and 2 at 2.61 Å)", "Mn": "6 O (2 at 2.11 and 4 at 2.30 Å) [MnO₆ octahedron, angles 70 to 110°]", "Se": "4 O (1 at 1.61, 1 at 1.63 and 2 at 1.69 Å) [SeO₄ tetrahedron, angles 107 to 116°]", "O1": "1 Se at 1.63 Å and 1 Mn at 2.11 Å (Se–O–Mn 132°)", "O2": "1 Se at 1.61 Å and 1 Cu at 2.61 Å (Se–O–Cu 127°)", "O3": "1 Se at 1.69 Å, 1 Cu at 1.99 Å (Se–O–Cu 125°) and 1 Mn at 2.30 Å"}, "shortest_distances_of_other_pairs_Å": {"Cu–Mn": 3.38}, "lowest_mixture_of_other_formulas": [{"formula": "CuSeO4", "space_group": "Pnma", "share_of_atoms": 0.5, "formation_energy_eV_per_atom": -0.8, "structure_is_from": "the Materials Project"}, {"formula": "Mn(SeO3)2", "space_group": "P2_1/c", "share_of_atoms": 0.375, "formation_energy_eV_per_atom": -1.211, "structure_is_from": "the Materials Project"}, {"formula": "MnO2", "space_group": "P4_2/mnm", "share_of_atoms": 0.125, "formation_energy_eV_per_atom": -1.836, "structure_is_from": "the Materials Project"}], "energy_above_that_mixture_meV_per_atom": 102}, "structure": {"cell": {"a": 10.128, "b": 5.434, "c": 6.757, "beta": 127.21}, "sites": [["Cu", "2a", 0, 0, 0], ["Mn", "2c", 0, 0, 0.5], ["Se", "4i", 0.3936, 0, 0.6654], ["O", "4i", 0.2619, 0, 0.7286], ["O", "4i", 0.3145, 0, 0.3743], ["O", "8j", 0.01, 0.242, 0.7887]], "relaxed_in": "r²SCAN+U (U = 3 eV on Cu and 1.7 eV on Mn)", "before_relaxation": {"source": "a calculated one from the Alexandria database", "space_group": "P-3m1", "cell": {"a": 5.461, "c": 6.282}, "sites": [["Cu", "1a", 0, 0, 0], ["Mn", "1b", 0, 0, 0.5], ["Se", "2d", "1/3", "2/3", 0.3026], ["O", "2d", "1/3", "2/3", 0.5638], ["O", "6i", 0.1618, 0.8382, 0.2239]]}}, "notes_on_the_results": {"notes": ["The crystal's relaxation began in space group P-3m1 with 12 atoms in the primitive cell, and didn't keep that symmetry.", "Occupations of the d shells' natural orbitals, out of 1 for each spin, with U = 3 eV on Cu and 1.7 eV on Mn: Cu, majority 1.00 × 2, 0.99 × 3 and minority 1.00 × 2, 0.99 × 2, 0.30; Mn, majority 1.00 × 2, 0.99 × 2, 0.98 and minority 0.08, 0.06, 0.03, 0.02, 0.01.", "The electrons with a U may settle in several states, and this is the lowest that a search found in this cell. The orbitals with a U have less symmetry than the starting structure, and the atoms were free to follow."]}, "run_times": {"relaxation_and_ground_state": ["The learned potential PET-OMat, first guess at the structure, which DFT may not use (12 atoms): 8 s on 4 vCPUs (Intel Xeon).", "r²SCAN+U single point, 3 runs (12 atoms, spin-polarised): from 22 s (72 k-points) to 30 s (6×6×6 k-mesh, light settings) on 4 vCPUs (AMD EPYC), summing to 79 s.", "r²SCAN+U single point (24 atoms, 108 k-points, spin-polarised, light settings): 14 s on 16 vCPUs (AMD EPYC).", "r²SCAN+U search for the lowest filling of the orbitals, 3 runs (spin-polarised, light settings): from 17 s (24 atoms, 12 k-points) to 82 s (12 atoms, 18 k-points) on 4 vCPUs (AMD EPYC), summing to 2.2 min.", "r²SCAN+U single point, 16 runs (spin-polarised): from 14 s (12 atoms, 135 k-points, light settings) to 34 s (12 atoms, 144 k-points, light settings) on 4 vCPUs, summing to 5.4 min.", "r²SCAN+U single point, 12 runs (spin-polarised): from 11 s (24 atoms, 72 k-points, light settings) to 27 s (24 atoms, 144 k-points) on 16 vCPUs (AMD EPYC), summing to 3.3 min.", "r²SCAN+U relaxation (12 atoms, 72 k-points, spin-polarised, 9 steps): 53 s on 4 vCPUs (AMD EPYC).", "r²SCAN+U relaxation, 4 runs (spin-polarised): from 10 s (12 atoms, 60 k-points, 2 steps) to 32 s (12 atoms, 60 k-points, 18 steps) on 16 vCPUs (AMD EPYC), summing to 77 s.", "r²SCAN+U single point with band energies, 3 runs (24 atoms, 144 k-points, spin-polarised): from 30 s (bands at 15 k-points) to 57 s (bands at 144 k-points) on 16 vCPUs (AMD EPYC), summing to 2.0 min.", "Together these used 2.5 vCPU-hours."]}}